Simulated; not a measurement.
{"formula": "MgZr4Pd", "space_group": "P4/mmm", "property": "optical response and colour of a metal", "method": {"name": "r²SCAN", "program": "dft", "known_error": "In our tests on 21 metals, its reflectance near 633 nm missed the measured one by 4 percentage points in the median, but by 19 to 28 in copper, TiN and AuAl₂, and in an earlier test by 38 in VN."}, "notes": ["The spectrum is that of independent particles, without local fields or spin–orbit coupling. The free electrons' damping isn't calculated, but taken as 0.1 eV. The transitions between bands are smeared by 0.1 eV, and their lifetimes, which would smooth peaks and dips, are left out.", "A reflectance is a flat surface's at normal incidence, and the colour is that of its mirror reflection in daylight. They and ε are means over polarisations. The film is free-standing and has that mean ε, and the sunlight is AM1.5G. The sphere is far smaller than the wavelength, and a value for a range is a mean over photon energy.", "The lowest plasmon is taken as the first energy at which ε₁ rises through zero with an ε₂ under 2, or under 5 if that zero is sharp. The strongest peak of energy loss can lie far higher. Over 8 eV ε₁ often grazes zero, so the plasmon can be many eV wide, and another zero could have counted. Its energy hasn't been tested against measurement."], "structure": {"cell": {"a": 3.304, "c": 11.851}, "sites": [["Mg", "1a", 0, 0, 0], ["Zr", "2g", 0, 0, 0.3543], ["Zr", "2h", 0.5, 0.5, 0.1798], ["Pd", "1d", 0.5, 0.5, 0.5]], "relaxed_in": "r²SCAN", "starting_structure": "a calculated one from the Alexandria database"}, "values": {"unscreened_plasma_energy_of_free_electrons_eV": 3.29, "least_unscreened_plasma_energy_over_polarisations_eV": 2.71, "polarisation_of_plasmon_and_onset": "across c", "lowest_plasmon_eV": 14.75, "interband_onset_eV": null, "reflectance_percent": {"450 nm": 59, "550 nm": 60, "633 nm": 63, "650 nm": 63}, "permittivity_at_633_nm": {"ε1": -5.0, "ε2": 26}, "interband_ε2": {"0.5 eV": 59, "0.75 eV": 42, "1 eV": 39, "1.25 eV": 34, "1.5 eV": 34, "2 eV": 25, "3 eV": 12, "5 eV": 7.5}, "plasmonic_quality_−ε1/ε2_at_633_nm": 0.19, "colour_CIELAB": {"L*": 82, "a*": 1, "b*": 1, "C*": 2}, "sunlight_absorbed_by_an_opaque_piece_percent": 39, "daylight_through_a_10_nm_film_percent": 19, "width_of_hyperbolic_range_eV": 0.0, "absorption_of_a_small_sphere_in_water_um2_per_um3": {"400 to 700 nm": 15, "700 to 1350 nm": 4.0}, "mean_interband_ε2_from_800_to_2500_nm": 40}, "ground_state": {"method": "r²SCAN", "program": "dft", "energy_above_hull_meV_per_atom": 24, "magnetic_order": "none"}, "notes_on_the_results": {"notes": ["The free electrons' plasma energy is 3.29 eV (3.5 across c and 2.7 along c). The plasmon is given for light polarised across c, where the crystal conducts best. That polarisation's ε₁ first rises through zero at 0.59 eV, but with an ε₂ of 42 that is too damped to count as a plasmon. The lowest zero that is sharp, or has little loss, is the plasmon at 14.75 eV.", "Up to 8 eV, the mean ε₂ of the transitions between bands has a local peak of 11 at 4.6 eV. For light polarised across c, the ε₂ of the transitions between bands is already over 1 at 0.3 eV, the lowest energy that is looked at, so no onset is given. A clear window, in which it stays under 1 just above the plasmon, is looked for only where the plasmon lies under 5 eV.", "At 633 nm, depending on the polarisation, it reflects 61% across c and 66% along c, a contrast of 5 points.", "The absorption of a small sphere of it in water has no strong, clear peak between 0.5 and 5 eV, but rises to 71 μm² per μm³ by 5 eV. The sphere's plasmon needs ε₁ near −3.5 and a small ε₂.", "From 0.59 eV to 1.18 eV, ε₁ is negative for one polarisation and positive for another, and that is the widest of several such stretches. But to count as hyperbolic it has to be larger in size than ε₂ in both, and no such range is 0.05 eV wide. Within that stretch it comes nearest at 0.87 eV, where ε is 11 + 40i across c and −10 + 40i along c."]}, "run_times": {"this_property": ["r²SCAN single point with independent-particle optics (6 atoms, 486 k-points, 103 bands, k·p interpolation between the k-points): 82 s on 4 vCPUs (Intel Xeon)."]}}